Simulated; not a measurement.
{"formula": "SmTbEr2N4", "space_group": "P2/m", "property": "band gap", "method": {"name": "HSE06, without phonons or spin–orbit coupling", "program": "our DFT code", "known_error": "In our tests on six semiconductors with 4f electrons in the core, HSE06's gap was narrower than the measured one, mostly an edge of absorption, by 0.35 eV on average and by up to 0.6."}, "notes": ["Real 4f levels can lie within the gap, and absorb light below it.", "Coordinates of k are in the reciprocal axes of the conventional cell.", "The remaining notes are on the crystal's structure and ground state.", "Sm, Tb and Er are calculated as trivalent, with their 4f electrons held in the core, so those moments and levels are left out. Their PAW files are pslibrary's, regenerated with an added f projector that was set by agreement with VASP.", "Sm's empty 4f level may really lie below the conduction band, and narrow the gap."], "values": {"band_gap_eV": 0.79, "gap_type": "direct", "valence_top_at": "Γ", "conduction_bottom_at": "Γ", "least_direct_gap_eV": 0.79}, "structure": {"cell": {"a": 6.007, "b": 3.468, "c": 6.01, "beta": 109.46}, "sites": [["Sm", "1a", 0, 0, 0], ["Tb", "1e", 0.5, 0.5, 0], ["Er", "1f", 0, 0.5, 0.5], ["Er", "1g", 0.5, 0, 0.5], ["N", "2m", 0.2503, 0, 0.7436], ["N", "2n", 0.2553, 0.5, 0.2584]], "relaxed_in": "r²SCAN", "starting_structure": "a calculated one from the Alexandria database"}, "ground_state": {"method": "r²SCAN", "program": "our DFT code", "energy_above_hull_meV_per_atom": 16, "band_gap_eV": 0.31, "magnetic_order_without_4f_moments": "none"}, "notes_on_the_results": {"notes": ["The conduction bands are as low at the zone-boundary point k = (0.5, 0.5, −0.5), to within 0.01 eV."]}, "run_times": {"this_property": ["Our DFT code, HSE06 single point with band energies (8 atoms, 128 k-points, bands at 1 k-point): 5.3 min on 16 vCPUs (Intel Xeon)."]}}